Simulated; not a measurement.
{"formula": "C17H17O5P", "space_group": "P2_1", "property": "point defect", "of": {"defect": "Cl on O's site", "site": ["O", "2a", 0.1329, 0.656, 0.6017]}, "method": {"name": "HSE06 supercell at one k-point, with the atoms held where r²SCAN+rVV10 left them after a search in PBEsol, and corrected for its size", "program": "VASP 6.6.1, with our DFT code for the band gap and the permittivities, and pydefect 0.10.1 for the correction"}, "notes": ["Charges from +1 to −1 were calculated, in a supercell of 160 atoms whose images lie 12.7 Å apart. There, at one mean-value k-point, away from Γ, VASP relaxed eleven defect structures with PBEsol, and then, with r²SCAN+rVV10, the best at each charge that the defect held. A relaxation stops, often at its first step in the second functional, once it is predicted to gain under 4 meV more in the first or 8 meV in the second, and that gain is counted. One that runs out of steps may have up to 50 meV left. The size correction (after Kumagai and Oba) uses a static permittivity of 3.1 to 4.1 by axis. Of three sites it is on the one that is lowest at a charge of +1, by 1.20 and 1.85 eV in PBEsol. Its other charges were started only there, and on another site its levels may differ. Of the five sites that O has, only three were calculated.", "The remaining notes are on the crystal's structure and ground state.", "In a crystal of molecules, the gap in r²SCAN+rVV10 was typically 35 to 45% narrower than by G₀W₀ in our tests."], "caution": "Some of these results are doubtful; see the notes after them.", "values": {"stable_charges": null, "transition_levels": null}, "structure": {"cell": {"a": 10.508, "b": 7.091, "c": 10.513, "beta": 104.83}, "sites": [["C", "2a", -0.0013, 0, 0.1122], ["C", "2a", 0.0893, 0.4295, 0.2957], ["C", "2a", 0.2426, 0.234, 0.8383], ["C", "2a", 0.2674, 0.0178, 0.4404], ["C", "2a", 0.2665, 0.0518, 0.5701], ["C", "2a", 0.2988, 0.7681, 0.0264], ["C", "2a", 0.3022, 0.2576, 0.9821], ["C", "2a", 0.322, 0.7712, 0.902], ["C", "2a", 0.3322, 0.1409, 0.375], ["C", "2a", 0.3343, 0.2075, 0.6367], ["C", "2a", 0.3419, 0.2371, 0.7754], ["C", "2a", 0.3977, 0.2979, 0.4401], ["C", "2a", 0.4007, 0.3296, 0.5709], ["C", "2a", 0.4026, 0.7598, 0.1407], ["C", "2a", 0.4471, 0.2674, 0.9987], ["C", "2a", 0.4514, 0.7712, 0.8886], ["C", "2a", 0.4701, 0.2602, 0.8736], ["H", "2a", 0.0604, 0.5194, 0.9882], ["H", "2a", 0.0443, 0.5762, 0.8186], ["H", "2a", 0.0723, 0.709, 0.5241], ["H", "2a", 0.0752, 0.2955, 0.3402], ["H", "2a", 0.0983, 0.0504, 0.1208], ["H", "2a", 0.1012, 0.5277, 0.6061], ["H", "2a", 0.1402, 0.5265, 0.3726], ["H", "2a", 0.1441, 0.4105, 0.2217], ["H", "2a", 0.1984, 0.7693, 0.0355], ["H", "2a", 0.2155, 0.8958, 0.3904], ["H", "2a", 0.2169, 0.9543, 0.6207], ["H", "2a", 0.2403, 0.7717, 0.8148], ["H", "2a", 0.3296, 0.1178, 0.2725], ["H", "2a", 0.3825, 0.7506, 0.2366], ["H", "2a", 0.4468, 0.3962, 0.3893], ["H", "2a", 0.4506, 0.4524, 0.6213], ["H", "2a", 0.4706, 0.7724, 0.792], ["P", "2a", 0.0723, 0.2145, 0.7632], ["O", "2a", -0.0053, 0.2998, 0.8603], ["O", "2a", 0.0335, 0.2998, 0.6299], ["O", "2a", 0.0416, -0.0014, 0.7686], ["O", "2a", 0.1329, 0.656, 0.6017], ["O", "2a", 0.2458, 0.2683, 0.0695]], "relaxed_in": "r²SCAN+rVV10", "starting_structure": "a measured one from the Crystallography Open Database"}, "ground_state": {"method": "r²SCAN+rVV10", "program": "our DFT code", "energy_above_hull_meV_per_atom": 202, "magnetic_order": "none"}, "notes_on_the_results": {"notes": ["VASP then ran HSE06 on two of the defect's structures and on the perfect cell, with the atoms held. Those are the states that were stable in r²SCAN or might become so, and the hybrid hasn't tested any other charge. The valence-band top is the perfect cell's highest level, moved by r²SCAN's step from its k-point to the true top, and the gap of 2.9 eV is HSE06's by our DFT code.", "Its levels in HSE06 aren't settled, since not every run finished soundly.", "Counting from the valence-band top, the study from r²SCAN+rVV10's energies, in the same gap, has (+1/0) not settled.", "These further numbers aren't settled. HSE06 has only a state at a charge of +1, and so no level.", "The remaining notes are on the crystal's structure and ground state.", "Its volume ends 8% smaller than in the measured structure from which it began. The calculation leaves out thermal and zero-point expansion."], "on_the_method": {"known_error": "Twenty donors' levels were 0.13 eV from measured ones on average, but the eight deeper than 0.1 eV were 0.3 off and the worst 1.2."}}, "run_times": {"this_property": ["Our DFT code, r²SCAN single point, 2 runs (80 atoms): 11 s (18 k-points) and 44 s (54 k-points) on 16 vCPUs.", "Our DFT code, r²SCAN single point with band energies, 3 runs (80 atoms): from 24 s (24 k-points, bands at 4 k-points) to 85 s (18 k-points, bands at 31 k-points) on 16 vCPUs (Intel Xeon), summing to 2.9 min.", "Our DFT code, HSE06 single point with band energies (80 atoms, 18 k-points, bands at 3 k-points): 5.3 min on 32 vCPUs (Intel Xeon).", "Our DFT code, r²SCAN DFPT Γ-point phonons, permittivity and Born charges with their ground state (80 atoms, 24 k-points, further k-points of its own for the field's response): 15 min on 16 vCPUs (Intel Xeon).", "pydefect, finite-size charge corrections, 11 runs: 1 to 2 s each on 4 vCPUs (AMD EPYC), summing to 14 s.", "Its runs, timed or not, include those on the perfect crystal, and the semilocal search for the defect's structures."]}}